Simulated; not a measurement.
{"step": "CH2CHC(O)CCHC* + O* → CHCHC(O)CCHC* + OH*", "face": "Mo(110)", "about": "Part of a network of reactions for the thermal atomic layer deposition of Mo on itself. The slab was cut from the crystal at rev-vdW-DF2's lattice (a = 3.149 Å), and is 6.7 Å thick, with its lowest 50% of atoms held. In rev-vdW-DF2's tests of this slab with Cl, CO and an adatom, a finer k-mesh than the energies' moved an energy of adsorption by up to 0.03 eV (1.5%), a wider cell (where the site was the same) by 0.02 eV (0.8%), and more held layers by 0.02 eV (0.9%), where the percentages are of those energies' mean size. ", "method": "Plane-wave PAW DFT in our DFT code. rev-vdW-DF2 made the structures and vibrations, from starts that learned potentials proposed, and r²SCAN+rVV10, optB88-vdW and RPBE are single points on those structures. optB88-vdW is close kin to rev-vdW-DF2, so their agreement shows little, and RPBE has no dispersion, so it binds large fragments too weakly. A star marks what is adsorbed. Each fragment is alone in its cell on a clean face, where a film that grows is crowded and rough. Energies are electronic, with no zero-point energy unless they say so. The slab is Mo64, with its lowest 32 atoms held, in a cell of 1.12 nm² by 22.5 Å, with a dipole correction. Its k-mesh is 2×2 shifted for structures and 3×3 for energies, which are extrapolated from a Gaussian smearing of 0.2 eV. Each energy had a search for lower electronic states. rev-vdW-DF2's also tested for a magnet, and the other methods have spin only where it found one. Wavenumbers are with the slab held still, so by the reduced mass the stretch of a bond to one of its atoms is too low, by up to about half where that atom is much the lighter. Reactants and products are each at their lowest found, and apart, from runs that aren't among those timed here. Atoms count as bonded within 1.22 times the sum of their covalent radii plus 0.1 Å, and hollows of different stacking aren't told apart.", "search": "The learned potential PET-MAD began 18 scans and 40 guesses with the bonds half made, and refined the lowest, which it also tried at 24 other places. Another learned potential climbed from 32 copies of the lowest tops. DFT tried 1 of the lowest paths, and a lower one may exist. Moves between sites and conformers are taken to be faster than the step. One calculator jumped between all these structures, which is the likely cause of any warning on its trajectory's energy.", "known_errors": ["Against 15 barriers of small molecules on Ru, Rh, Ir and NiAl, derived from measurements (three are those of functionals that match molecular beams, one of them RPBE), the mean absolute error was 0.41 eV (46% of the mean size) in rev-vdW-DF2, 0.50 (55%) in r²SCAN+rVV10, 0.35 (39%) in optB88-vdW and 0.16 (18%) in RPBE. On average rev-vdW-DF2 put the 7 from the gas 0.56 eV (77%) too low, the 5 splittings on the surface 0.29 eV (31%) too low and the 3 recombinations 0.28 eV (22%) too high. In rev-vdW-DF2, 29 differences between them of over 0.2 eV (0.87 on average) were 58% off, and 86% had the right sign. So rev-vdW-DF2 missed our pass mark (0.2 eV and 25%, with differences under 50% off and 85% right in sign). RPBE met it. Trends between faces are barely tested. No measured case had a halogen, a precursor or a large ligand, or was on Mo or a silicide.", "A random 162 steps were searched again on PET-MAD alone, about three times as hard and from another seed. In rev-vdW-DF2 its top was over 0.1 eV lower (about 14% of a typical barrier) in 24, and that much higher in 11. Only 10 of the lower ones were converged saddles that lead to the products, and those were at most 0.5 eV lower.", "As a test of the program alone, VASP made r²SCAN+rVV10 single points on the same structures for 1099 steps of smaller fragments without spin. Its barriers differed from our DFT code's by a mean 0.004 eV (0.6% of their mean size), and by at most 0.03."], "outcome": "The top is a saddle that was converged on DFT's forces, with a negative curvature along its mode. DFT relaxations from its two sides gave the structures before and after it. Those could stop at 0.05 eV/Å, so either may be a shelf and no true minimum.", "top_above_the_reactants_eV": {"rev-vdW-DF2": 1.41, "r²SCAN+rVV10": 1.43, "optB88-vdW": 1.55, "RPBE": 1.53, "range": "0.14 eV, 9% of their mean size (0.14 eV without RPBE)"}, "reaction_energy_eV": {"rev-vdW-DF2": 0.57, "r²SCAN+rVV10": 0.55, "optB88-vdW": 0.64, "RPBE": 0.65, "range": "0.10 eV, 17% of their mean size (0.09 eV without RPBE)", "signs": "agree"}, "rates": {"about": "By transition-state theory, at kT/h over the highest in free energy of the top and the two sides, with no tunnelling, diffusion or count of equivalent paths. Where two fragments meet, a constant is per site, and is to be multiplied by both coverages. The adsorbate's atoms vibrate harmonically on a rigid slab, with imaginary modes and those under 50 cm⁻¹ raised to that, which understates the entropy of what is loosely bound.", "°C": [200, 300, 400], "forward": {"rev-vdW-DF2_zero_point_change_to_the_top_eV": -0.18, "rev-vdW-DF2_prefactor_over_the_top_at_300_°C_per_s": "7.7e+12", "log10_rate_constant_per_s": {"rev-vdW-DF2": [-0.3, 2.1, 3.8], "r²SCAN+rVV10": [-0.4, 1.9, 3.6], "optB88-vdW": [-1.7, 0.9, 2.7], "RPBE": [-1.5, 1.1, 2.9], "range": [1.4, 1.2, 1.1], "range_without_RPBE": [1.4, 1.2, 1.1]}}, "backward": {"rev-vdW-DF2_zero_point_change_to_the_top_eV": -0.16, "rev-vdW-DF2_prefactor_over_the_top_at_300_°C_per_s": "7.5e+12", "log10_rate_constant_per_s": {"rev-vdW-DF2": [5.6, 6.9, 7.8], "r²SCAN+rVV10": [5.2, 6.6, 7.6], "optB88-vdW": [4.9, 6.3, 7.3], "RPBE": [5.2, 6.6, 7.6], "range": [0.7, 0.6, 0.5], "range_without_RPBE": [0.7, 0.6, 0.5]}}}, "in_rev-vdW-DF2": {"apart": {"CH2CHC(O)CCHC*": "C to 3 Mo (×3); C to 1 Mo; O to 2 Mo; C to 2 Mo (×2)", "O*": "O to 3 Mo", "CHCHC(O)CCHC*": "C to 3 Mo (×2); C to 2 Mo (×4); O to 2 Mo", "OH*": "O to 3 Mo"}, "along_the_path": {"before": {"eV_against_the_top_on_the_structures_mesh": -1.42, "parting_C9–H11_Å": 1.1, "forming_H11–O12_Å": 2.54, "bonded": "C to 3 Mo (×3); C to 1 Mo; O to 2 Mo; C to 2 Mo (×2); O to 3 Mo"}, "top": {"eV_against_the_top_on_the_structures_mesh": 0.0, "parting_C9–H11_Å": 1.57, "forming_H11–O12_Å": 1.24, "bonded": "C to 3 Mo (×2); C to 2 Mo (×4); O to 2 Mo; H to 1 Mo; O to 3 Mo"}, "after": {"eV_against_the_top_on_the_structures_mesh": -0.8, "parting_C9–H11_Å": 3.21, "forming_H11–O12_Å": 0.97, "bonded": "C to 3 Mo (×2); C to 2 Mo (×4); O to 2 Mo; O to 3 Mo"}}, "at_the_top": {"bonds_to_the_slab_Å": {"C1–Mo(s)": [2.0, 2.1, 2.31], "C2–Mo(s)": [2.47, 2.51], "C4–Mo(s)": [2.17, 2.24], "C5–Mo(s)": [2.26, 2.65], "O6–Mo(s)": [2.11, 2.21], "C7–Mo(s)": [2.35, 2.45], "C9–Mo(s)": [2.27, 2.32, 2.42], "H11–Mo(s)": [2.16], "O12–Mo(s)": [2.11, 2.13, 2.21]}, "own_bonds_Å": {"C1–C2": 1.44, "C2–C4": 1.46, "C4–C5": 1.43, "C5–O6": 1.37, "C5–C7": 1.49, "C7–C9": 1.52, "H11–O12": 1.24}, "bader_charge_e": -3.73, "bader_charges_e": {"C1": -0.84, "C2": -0.16, "C4": -0.47, "C5": 0.39, "O6": -1.1, "C7": -0.24, "C9": -0.73, "O12": -1.14}, "work_function_eV": {"clean": 4.84, "with_it": 4.55}, "d_band_centre_of_the_bonded_atoms_when_clean_eV": -0.21, "largest_move_of_a_slab_atom_Å": 0.19, "wavenumbers_cm-1": "1494i 161 220 254 274 300 315 344 356 383 401 428 433 469 496 520 552 562 583 656 759 779 847 907 996 1044 1102 1130 1162 1196 1217 1231 1303 2903 2955 2970", "structure_Å": "C1 0.00 0.00 1.36; C2 1.10 -0.70 1.98; H3 1.63 -0.30 2.86; C4 1.06 -2.14 1.71; C5 2.21 -2.97 1.93; O6 2.04 -4.32 1.76; C7 3.60 -2.43 2.00; H8 3.75 -1.66 2.76; C9 4.74 -3.39 1.72; H10 5.06 -3.94 2.62; H11 6.27 -3.04 1.65; O12 7.41 -3.42 1.35; Mo(s) -0.41 -1.85 0.05; Mo(s) -1.37 0.76 0.11; Mo(s) 1.43 0.77 0.02; Mo(s) 2.44 -1.67 0.10; Mo(s) 3.33 -4.52 0.11; Mo(s) 0.53 -4.33 0.14; Mo(s) 5.03 -1.81 0.11; Mo(s) 5.96 -4.46 0.06; Mo(s) 8.79 -4.41 0.06; Mo(s) 7.75 -1.79 0.06"}}, "run_times": ["a search for a fragment's poses with the learned potential PET-MAD (75 atoms): 364 s on 16 vCPUs (AMD EPYC).", "a search for a step's saddles with the learned potential PET-MAD (76 atoms): 1,081 s on 16 vCPUs (AMD EPYC).", "rev-vdW-DF2 search for a saddle and its ends in our DFT code, with the learned potential PET-MAD choosing the steps (76 atoms): 542 s on 16 vCPUs (AMD EPYC).", "rev-vdW-DF2 relaxation of a slab in our DFT code (64 atoms): 29 s on 16 vCPUs (AMD EPYC).", "rev-vdW-DF2 single point on a slab in our DFT code, with a search for lower electronic states, 3 runs (64 to 76 atoms): 19 to 407 s each on 16 vCPUs (AMD EPYC).", "r²SCAN+rVV10 single point on a slab in our DFT code, with a search for lower electronic states, 2 runs (64 to 76 atoms): 123 to 177 s each on 16 vCPUs (AMD EPYC).", "optB88-vdW single point on a slab in our DFT code, with a search for lower electronic states, 2 runs (64 to 76 atoms): 37 to 63 s each on 16 vCPUs (AMD EPYC).", "RPBE single point on a slab in our DFT code, with a search for lower electronic states, 2 runs (64 to 76 atoms): 32 to 56 s each on 16 vCPUs (AMD EPYC).", "searches for saddles and their ends with a learned potential, and not DFT (76 atoms): 17 s on one shared H100.", "rev-vdW-DF2 force constants of an adsorbate by finite differences in our DFT code, 2 runs (76 atoms): 605 to 640 s each on 16 vCPUs (AMD EPYC)."]}